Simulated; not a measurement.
{"formula": "AgScTe2", "space_group": "R-3m", "property": "refractive index and optical absorption", "method": {"name": "r²SCAN+rVV10 by independent particles, moved to HSE06's gap, without excitons, local fields, phonons or spin–orbit coupling", "program": "dft", "known_error": "In our tests on 54 crystals with direct gaps over 1.2 eV, it missed the refractive index measured below the gap by 3% on average, while Abbe numbers were about a quarter too high, and absorption near the edge was often only half the measured."}, "notes": ["If p, d or f levels of Te form a band edge, spin–orbit coupling mixes them, which can shrink the spread between polarisations.", "The onsets share the error of HSE06's gap. In our tests on 80 compounds of Cu or Ag, HSE06 missed the measured gap by 0.35 eV on average, and was usually too narrow.", "Coordinates of k are in the reciprocal axes of the conventional cell.", "The remaining notes are on the crystal's structure and ground state.", "r²SCAN+rVV10 puts Cu's and Ag's filled d levels too high, so such a compound's gap is typically 0.6 to 1.1 eV too narrow, and can close.", "With spin–orbit coupling a gap in r²SCAN+rVV10 is usually too narrow, so it needn't be nearer the real one than the gap without."], "caution": "Some of these results are doubtful; see the notes after them.", "structure": {"cell": {"a": 4.188, "c": 20.862}, "sites": [["Ag", "3a", 0, 0, 0], ["Sc", "3b", 0, 0, 0.5], ["Te", "6c", 0, 0, 0.2471]], "relaxed_in": "r²SCAN+rVV10", "starting_structure": "a calculated one from the Alexandria database"}, "values": {"refractive_index_at_long_wavelengths": 3.3, "electronic_permittivity": 10.9, "refractive_index_at_589_nm": 4.34, "refractive_index_at_589_nm_by_polarisation": {"across c": 4.49, "along c": 4.04}, "birefringence_at_long_wavelengths": 0.185, "birefringence_at_589_nm": 0.453, "abbe_number": null, "onset_of_direct_absorption_at_1_per_μm_eV": 1.73, "onset_above_band_gap_eV": 0.7, "onset_of_direct_absorption_at_10_per_μm_eV": 2.07, "direct_absorption_at_589_nm_per_μm": 13, "efficiency_of_an_ideal_solar_cell_0.5_μm_thick_by_direct_absorption_percent": 14.2}, "ground_state": {"method": "r²SCAN+rVV10", "program": "dft", "energy_above_hull_meV_per_atom": 62, "magnetic_order": "none"}, "notes_on_the_results": {"notes": ["Every transition is moved up by 0.60 eV, which makes the least direct gap 1.71 eV, as in HSE06. The band gap in HSE06 is 1.03 eV, and without phonons nothing is absorbed between the two.", "The transition across r²SCAN+rVV10's least direct gap, at the zone-boundary point k = (0, 0, 1.5), is allowed: its Kane energy 2|p|²/m is 1.97 eV, as a mean over polarisations (2.9 across c and 0.01 along c). Several states lie at each end, and the Kane energy is summed over those at one end.", "Some polarisation reaches 1 per μm at 1.72 eV, and at 2.06 eV all of them do, a spread of 0.35 eV. By axis, it is first reached at 1.72 eV across c and 2.06 eV along c.", "Up to 9 eV, the mean ε₂, smoothed by 0.1 eV, has peaks of 12 at 2.6 eV, 17 at 3.9 eV and 9.0 at 6.2 eV.", "Light of 589 nm lies above the direct gap, so the index there is the real part of a complex one, which we haven't tested and which can change fast with the wavelength. The mean index doesn't rise from 656 nm to 486, where it is 4.08 and 3.88, so it has no Abbe number.", "Sunlight (AM1.5G) offers 46.8 mA/cm² above the band gap of 1.03 eV, of which a film 500 nm thick on a mirror, with no reflection at its front, absorbs 21.6 by direct transitions. With only the radiative loss of a perfect absorber with that gap, a film's efficiency would be 14.2%. With so indirect a gap a real film also absorbs with a phonon's help, as silicon does, and could be far more efficient.", "Spin–orbit coupling, which is left out, narrows the least direct gap by 0.31 eV, and may move the onsets by as much. A solar cell's efficiency could be far from this one.", "The remaining notes are on the crystal's structure and ground state.", "Another structure of this formula, one built by analogy with a form of AgScSe₂, in space group P-3m1, lies 58 meV per atom below the crystal."]}, "run_times": {"this_property": ["HSE06 single point with band energies (4 atoms, 196 k-points, bands at 6 k-points): 11 s on 16 vCPUs (AMD EPYC).", "HSE06 single point (4 atoms, 196 k-points): 17 s on 16 vCPUs (Intel Xeon).", "r²SCAN+rVV10 single point with independent-particle optics (4 atoms, 338 k-points, 169-point k-mesh for the optics, 56 bands, k·p interpolation between the k-points): 29 s on 4 vCPUs (Intel Xeon).", "r²SCAN+rVV10 single point with independent-particle optics (4 atoms, 338 k-points, 1 k-point for the optics, 12 empty bands): 17 s on 4 vCPUs (Intel Xeon).", "Together these used 11 vCPU-minutes."]}}